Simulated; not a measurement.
{"formula": "C15H18Cl2O", "space_group": "C2", "property": "band gap", "method": {"name": "HSE06, without phonons or spin–orbit coupling, but for the values that name the coupling", "program": "dft", "known_error": "In our tests on crystals of molecules or rare-gas atoms, HSE06's gap was 2 to 4.6 eV narrower than our G₀W₀'s and 3.8 narrower than one measured band gap, though 0.3 above one edge of absorption."}, "notes": ["HSE06's band edges were sought on its k-mesh, at points where the ground state's bands lie at or near their edges, and where its own levels pointed to a narrower gap. So a place that symmetry doesn't fix is usually taken from those bands, and is only rough.", "Coordinates of k are in the reciprocal axes of the conventional cell."], "values": {"band_gap_eV": 5.19, "gap_type": "indirect, but nearly direct", "valence_top_at": "zone-boundary point k = (0, 0, 0.5)", "conduction_bottom_at": "near k = (0, 0.4, 0)", "least_direct_gap_eV": 5.21, "least_direct_gap_at": "Γ", "band_gap_with_spin_orbit_eV": 5.19}, "structure": {"cell": {"a": 18.097, "b": 7.14, "c": 10.613, "beta": 91.2}, "sites": [["C", "4c", 0.0236, 0.0022, 0.2053], ["C", "4c", 0.0255, 0.938, 0.3291], ["C", "4c", 0.0419, 0.5, 0.8485], ["C", "4c", 0.0732, 0.9304, 0.1195], ["C", "4c", 0.0773, 0.8041, 0.3666], ["C", "4c", 0.0959, 0.4016, 0.769], ["C", "4c", 0.1246, 0.7957, 0.1572], ["C", "4c", 0.1278, 0.7318, 0.2815], ["C", "4c", 0.1492, 0.3858, 0.3093], ["C", "4c", 0.1619, 0.3308, 0.8032], ["C", "4c", 0.1905, 0.945, 0.6862], ["C", "4c", 0.1819, 0.5838, 0.3256], ["C", "4c", 0.2013, 0.2375, 0.3633], ["C", "4c", 0.2231, 0.7483, 0.6971], ["C", "4c", 0.2443, 0.0885, 0.74], ["H", "4c", 0.0113, 0.4274, 0.153], ["H", "4c", 0.0166, 0.1071, 0.8235], ["H", "4c", -0.0132, 0.9939, 0.396], ["H", "4c", 0.0316, 0.6409, 0.8118], ["H", "4c", 0.0622, 0.5111, 0.9454], ["H", "4c", 0.0723, 0.9791, 0.0227], ["H", "4c", 0.0787, 0.7544, 0.4634], ["H", "4c", 0.0954, 0.3801, 0.3541], ["H", "4c", 0.1381, 0.9541, 0.7357], ["H", "4c", 0.1387, 0.3597, 0.2086], ["H", "4c", 0.1628, 0.7421, 0.0888], ["H", "4c", 0.179, 0.9794, 0.5871], ["H", "4c", 0.1852, 0.6476, 0.6532], ["H", "4c", 0.1776, 0.0981, 0.3496], ["H", "4c", 0.1928, 0.6054, 0.4267], ["H", "4c", 0.2075, 0.2603, 0.4652], ["H", "4c", 0.2284, 0.7085, 0.7969], ["H", "4c", 0.2527, 0.0645, 0.8412], ["O", "4c", 0.2137, 0.2768, 0.7243], ["Cl", "4c", 0.0715, 0.3905, 0.6096], ["Cl", "4c", 0.1876, 0.3294, 0.9643]], "relaxed_in": "r²SCAN+rVV10", "starting_structure": "a measured one from the Crystallography Open Database"}, "ground_state": {"method": "r²SCAN+rVV10", "program": "dft", "energy_above_hull_meV_per_atom": 156, "band_gap_eV": 4.26, "magnetic_order": "none"}, "notes_on_the_results": {"notes": ["Spin–orbit coupling doesn't change the gap in r²SCAN on this structure, and so is taken not to change HSE06's.", "The remaining notes are on the crystal's structure and ground state.", "Its volume ends 8% smaller than in the measured structure from which it began. The calculation leaves out thermal and zero-point expansion."]}, "run_times": {"this_property": ["HSE06 single point with band energies (72 atoms, 10 k-points, bands at 4 k-points): 52 s on 32 vCPUs (Intel Xeon).", "r²SCAN single point, 2 runs (72 atoms): 13 s (24 k-points) and 22 s (60 k-points) on 16 vCPUs (AMD EPYC).", "r²SCAN single point with band energies, 3 runs (72 atoms, 24 k-points): from 20 s (bands at 17 k-points) to 35 s (bands at 49 k-points) on 16 vCPUs (AMD EPYC), summing to 81 s.", "r²SCAN+SOC single point with band energies (72 atoms, 24 k-points, with a search for the band edges over many further k-points): 1.9 min on 16 vCPUs (AMD EPYC).", "Together these used 89 vCPU-minutes.", "Of these, the runs added for a study of the band edges with spin–orbit coupling (methods run: r²SCAN, r²SCAN+SOC) used 61 vCPU-minutes.", "A calculation may also rest on runs that weren't added for it."]}}